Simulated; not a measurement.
{"formula": "Sc10As3P3", "space_group": "P-62m", "property": "orbital make-up of the electronic states", "method": {"name": "r²SCAN, with Löwdin's projections of the states", "program": "our DFT code", "known_error": "In our tests on 61 crystals, our DFT code and VASP agreed within 0.05 eV on a centre and 1 point on a share nine times in ten, but another choice of orbitals often changes a share by 10 to 60% of itself, and typically moves a centre by 0.1 eV, or by 0.3 for an early metal's d and 0.7 for a metal's p."}, "notes": ["Our DFT code projects the states on free atoms' orbitals, made orthogonal by Löwdin's method, and our own script averages over energy, so counts and shares are approximate.", "A shell's centre is the mean energy of the middle 80% of its filled states, over all its element's atoms, and its marks are the means around their 10% and 90% points. Its count includes its share of the bonds, so a formally empty shell has one too.", "Energies are from the Fermi level, and states are counted down to −17 eV. A shell may have gaps between its marks, so its centre is a mean and needn't be a level. Weight in a distant band can pull a mark far out, and the centre too.", "Densities of states are of both spins, and are converged to about 5%, except beside narrow peaks and in dips. Those at the Fermi level are averaged over about 0.1 eV, so beside a steep edge they take in its tail.", "The rest of the states lies in shells that aren't named, such as most elements' outer s, or in no orbital, as between the atoms. Most metals' empty p shells aren't projected on, so their neighbours' counts and shares take in part of that weight.", "The d shell of Sc is wide enough to take in part of the neighbours' states, so its weight in the filled states and at the Fermi level can be too high."], "caution": "The crystal's structure or ground state is in some doubt; see the notes after the results.", "structure": {"cell": {"a": 7.829, "c": 5.628}, "sites": [["Sc", "3f", 0.2504, 0, 0], ["Sc", "3g", 0.7493, 0, 0.5], ["Sc", "4h", "1/3", "2/3", 0.2545], ["As", "3f", 0.614, 0, 0], ["P", "3g", 0.3823, 0, 0.5]], "relaxed_in": "r²SCAN", "starting_structure": "a calculated one from the Alexandria database"}, "values": {"filled_shells": {"Sc 3d": {"electrons_per_atom": 2.0, "centre_eV": -2.03, "lower_mark_eV": -6.5, "upper_mark_eV": -0.2}, "As 4s": {"electrons_per_atom": 1.5, "centre_eV": -11.85, "lower_mark_eV": -12.4, "upper_mark_eV": -10.0}, "As 4p": {"electrons_per_atom": 4.0, "centre_eV": -3.84, "lower_mark_eV": -5.4, "upper_mark_eV": -2.5}, "P 3p": {"electrons_per_atom": 4.0, "centre_eV": -3.81, "lower_mark_eV": -5.3, "upper_mark_eV": -2.5}}, "states_at_the_fermi_level_per_eV_per_atom": 0.67, "mean_states_per_eV_per_atom_in_ranges_from_the_fermi_level": {"−1.5 to 0 eV": 0.5, "−0.3 to 0 eV": 0.68, "0 to 0.3 eV": 0.56, "0 to 1.5 eV": 0.78}, "shares_at_the_fermi_level_percent": {"Sc 3d": 89, "As 4p": 2, "P 3p": 2, "the rest": 8}, "states_at_the_fermi_level_per_eV_per_atom_of_its_element": {"Sc 3d": 0.94, "As 4s": 0.005, "As 4p": 0.062, "P 3p": 0.061}}, "ground_state": {"method": "r²SCAN", "program": "our DFT code", "energy_above_hull_meV_per_atom": 22, "magnetic_order": "antiferromagnetic", "kind_of_order_is_decided_in_this_method": false}, "notes_on_the_results": {"notes": ["Within 1.5 eV of the Fermi level the density of states, per eV and atom and averaged over about 0.1 eV, is highest (1.19) at +0.95 eV. Within 1.5 eV of the Fermi level it is lowest (0.027) at the lower end of that range.", "The remaining notes are on the crystal's structure and ground state.", "The magnetic order is undecided, since the lowest states are too close to rank with confidence. DFT often gives a metal weak moments that the real one lacks, so this one's may not be real."]}, "run_times": {"this_property": ["Our DFT code, r²SCAN single point with density of states (16 atoms, 252 k-points, 1,200-point k-mesh for the density of states, spin-polarised): 2.0 min on 16 vCPUs (AMD EPYC)."]}}